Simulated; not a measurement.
{"formula": "VBr2", "space_group": "P-3m1", "property": "relaxed structure and formation energy", "method": {"name": "r²SCAN+U+rVV10 (U = 1 eV on V)", "program": "dft", "known_error": "On oxides and halides with a U in our tests, it missed measured formation enthalpies by 0.03 eV per atom and volumes by 2% on average. Its competing phases and elements may have used one too. Put on one zero, their energies agreed within 0.13 meV per atom in nine of ten, but about one magnetic run in fifty ended in another state."}, "notes": ["A learned potential took the relaxation's first steps, and DFT finished it. No distortion of lower symmetry was looked for, except any that an order of spins or orbitals brings, so the crystal may be unstable against one.", "The hull is built from a list of measured and predicted phases of these elements, in the same method. Most of those were relaxed by a learned potential and then loosely by DFT, which in a few left the potential's cell as it was.", "The energies of the metals with a U, and of O₂, F₂ and Cl₂, each have a shift that is fitted to measured formation enthalpies.", "The formation energy is relative to V's fitted energy and solid Br₂.", "A non-collinear magnetic order, of which none was calculated, may be lower.", "Its gap is called direct or indirect in the zone of the magnetic cell, which is 4 times as large as the crystal's primitive cell and folds its bands.", "In our tests on five chlorides and bromides, the gap in r²SCAN with a U was up to 1.5 eV too narrow.", "r²SCAN+U+rVV10 can choose the wrong magnetic order, or give one to a crystal that really has none."], "caution": "Some of these results are doubtful; see the notes after them.", "structure": {"cell": {"a": 3.775, "c": 6.22}, "sites": [["V", "1a", 0, 0, 0], ["Br", "2d", "1/3", "2/3", 0.2415]], "relaxed_in": "r²SCAN+U+rVV10 (U = 1 eV on V)", "before_relaxation": {"source": "a calculated one from the Materials Project", "space_group": "P-3m1", "cell": {"a": 3.824, "c": 6.413}, "sites": [["V", "1a", 0, 0, 0], ["Br", "2d", "1/3", "2/3", 0.2286]]}}, "values": {"formation_energy_eV_per_atom": -1.209, "energy_above_hull_meV_per_atom": 0, "band_gap_eV": 3.07, "gap_is_direct": true, "least_direct_gap_eV": 3.07, "density_g_per_cm3": 4.56, "volume_Å3_per_atom": 25.58, "magnetic_order": "antiferromagnetic", "kind_of_order_is_decided_in_this_method": true, "net_moment_μB_per_formula_unit": 0.0, "dimensions_of_bonding": 2, "is_polar": false, "nearest_neighbours_Å": {"V–Br": 2.65}, "neighbours": {"V": "6 Br at 2.65 Å [VBr₆ octahedron]", "Br": "3 V at 2.65 Å"}, "shortest_distances_of_other_pairs_Å": {"V–V": 3.77}, "lowest_mixture_of_other_formulas": [{"formula": "V3Br8", "space_group": "R-3m", "share_of_atoms": 0.917, "formation_energy_eV_per_atom": -1.079, "structure_is_by_analogy": true}, {"formula": "V", "share_of_atoms": 0.083}], "energy_above_that_mixture_meV_per_atom": -220}, "measured": ["Measured: density 4.58 g/cm³ (hexagonal).", "Measured: density 4.58 g/cm³ (298 K).", "Measured: density 4.61 g/cm³ (X-ray density).", "Measured: formation enthalpy -87.3 kcal/mol (298 K).", "Measured: formation enthalpy -83 kcal/mol, or -1.2 eV/atom (CdI2 type, 298 K).", "Measured: formation enthalpy -347.5 kJ/mol (298 K)."], "notes_on_the_results": {"notes": ["Through its 6 Br, V shares edges with 6 V.", "The strongest bonds, judged by their lengths, form layers, and the shortest contact between those is Br–Br at 3.88 Å.", "Another structure of this formula, one built by analogy with a form of MnBr₂, in space group R-3m, lies 1 meV per atom above the crystal, which counts as a tie, and has nearly the same volume.", "The relaxed crystal is itself among the listed phases, one from the Materials Project, and the Materials Project or the COD lists a sample in its space group.", "The lowest calculated mixture of competing phases rests on the fitted energy of V, with which that metal's compounds are usually off by 0.1 eV for each of its atoms, and seldom by over 0.3. Alloys and other metal-rich compounds of V are left out in r²SCAN+U+rVV10, and one of them might lower the mixture.", "In its magnetic order, a distortion strains the crystal by up to 0.5% and shifts atoms by up to 0.03 Å, which is averaged out in the structure that is given.", "Occupations of the d shells' natural orbitals, out of 1 for each spin, with U = 1 eV on V: V, majority 0.99 × 3, 0.17 × 2 and minority 0.13 × 2, 0.03 × 3."]}, "run_times": {"relaxation_and_ground_state": ["r²SCAN+U+rVV10 single point, 9 runs: from 4 s (3 atoms, 144 k-points, light settings) to 13 s (12 atoms, 48 k-points, spin-polarised, light settings) on 4 vCPUs (AMD EPYC), summing to 57 s.", "r²SCAN+U+rVV10 single point, 3 runs (12 atoms, 48 k-points, spin-polarised, light settings): 6 s each on 16 vCPUs (AMD EPYC), summing to 18 s.", "r²SCAN+U+rVV10 relaxation, 2 runs (3 atoms, 144 k-points, spin-polarised): 8 s (2 steps) and 11 s (8 steps) on 4 vCPUs (AMD EPYC).", "r²SCAN+U+rVV10 relaxation, 5 runs (spin-polarised): from 6 s (3 atoms, 576 k-points, 2 steps) to 12 s (12 atoms, 30 k-points, 7 steps) on 16 vCPUs (AMD EPYC), summing to 45 s.", "r²SCAN+U+rVV10 single point with band energies, 3 runs (12 atoms, 144 k-points, spin-polarised): from 11 s (bands at 31 k-points) to 16 s (bands at 79 k-points) on 16 vCPUs (AMD EPYC), summing to 38 s.", "Together these used 32 vCPU-minutes."]}}